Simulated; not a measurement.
{"formula": "TlPdRhF6", "space_group": "P312", "property": "refractive index and optical absorption", "method": {"name": "r²SCAN by independent particles, moved to HSE06's gap, without excitons, local fields, phonons or spin–orbit coupling", "program": "dft", "known_error": "We have no test on magnets, and in our tests on 54 other crystals with direct gaps over 1.2 eV, it missed the refractive index measured below the gap by 3% on average."}, "notes": ["Spin–orbit coupling, which is left out, may change the gap and this spectrum.", "The onsets share the error of HSE06's gap. In our one test on a magnet of a 4d or 5d metal HSE06's gap was about 2 eV wider than the measured one, and in 44 magnetic insulators of 3d metals it missed by 0.7 eV on average.", "The remaining notes are on the crystal's structure and ground state.", "r²SCAN can choose the wrong magnetic order, or give one to a crystal that really has none."], "caution": "Some of these results are doubtful; see the notes after them.", "structure": {"cell": {"a": 5.55, "c": 5.955}, "sites": [["Tl", "1a", 0, 0, 0], ["Pd", "1d", "1/3", "2/3", 0.5], ["Rh", "1f", "2/3", "1/3", 0.5], ["F", "6l", 0.3745, 0.0278, 0.6837]], "relaxed_in": "r²SCAN", "starting_structure": "a calculated one from the Alexandria database"}, "values": {"refractive_index_at_long_wavelengths": 1.72, "electronic_permittivity": 2.96, "refractive_index_at_589_nm": 1.77, "refractive_index_at_589_nm_by_polarisation": {"across c": 1.79, "along c": 1.73}, "birefringence_at_long_wavelengths": 0.048, "birefringence_at_589_nm": 0.061, "abbe_number": 15, "onset_of_direct_absorption_at_1_per_μm_eV": 3.19, "onset_above_band_gap_eV": 0.0, "onset_of_direct_absorption_at_10_per_μm_eV": 3.37, "direct_absorption_at_589_nm_per_μm": 0, "efficiency_of_an_ideal_solar_cell_0.5_μm_thick_by_direct_absorption_percent": 2.1}, "ground_state": {"method": "r²SCAN", "program": "dft", "energy_above_hull_meV_per_atom": 26, "magnetic_order": "antiferromagnetic"}, "notes_on_the_results": {"notes": ["Every transition is moved up by 1.61 eV, which makes the least direct gap 3.19 eV, as in HSE06. That is also its band gap.", "The transition across r²SCAN's least direct gap is weak: its Kane energy 2|p|²/m is 0.07 eV, as a mean over polarisations (0.03 across c and 0.16 along c). That is summed over the 2 transitions within about 0.03 eV of the lowest. No transition at that point up to 3.0 eV higher has a mean Kane energy of 1 eV.", "Up to 10 eV, the mean ε₂, smoothed by 0.1 eV, has 7 peaks, of which the lowest in energy and the most prominent are 1.9 at 3.4 eV, 2.0 at 7.1 eV, 5.5 at 8.2 eV and 4.1 at 9.3 eV.", "Sunlight (AM1.5G) offers 1.1 mA/cm² above the band gap of 3.19 eV, of which a film 500 nm thick on a mirror, with no reflection at its front, absorbs 0.8. With only the radiative loss of a perfect absorber with that gap, a film's efficiency would be 2.1%. That is as uncertain as the absorption near the edge.", "The shift exceeds the gap that it corrects, so the strength of the absorption near the edge is uncertain. Where that absorption is strong, the index is uncertain too, even at long wavelengths. In a magnet one shift for all transitions is crude, and those within an ion's own shell, which colour many such crystals, are missing. With Tl, spin–orbit coupling could lower the edge by anything from almost nothing to about 1.2 eV, and no value from this spectrum is corrected for that. If p, d or f levels of Tl form a band edge, spin–orbit coupling mixes them, which can brighten a weak or forbidden transition, though not one that parity forbids.", "The remaining notes are on the crystal's structure and ground state.", "Without a U, the gap in r²SCAN of a compound with moments on an open d shell can be several times too narrow."]}, "run_times": {"this_property": ["HSE06 single point with band energies (18 atoms, 32 k-points, bands at 2 k-points, spin-polarised): 65 s on 16 vCPUs (AMD EPYC).", "r²SCAN single point with independent-particle optics (18 atoms, 196 k-points, 174 bands, k·p interpolation between the k-points, spin-polarised): 36 s on 16 vCPUs (AMD EPYC).", "r²SCAN single point with independent-particle optics (18 atoms, 196 k-points, 1 k-point for the optics, 48 empty bands, spin-polarised): 19 s on 16 vCPUs (AMD EPYC).", "Together these used 32 vCPU-minutes."]}}